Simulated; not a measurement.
{"formula": "Sc4Mg3Pt", "space_group": "P4/mmm", "property": "magnetic moments under pressure", "method": {"name": "r²SCAN, from cells of slightly less and more volume with the shape and atoms relaxed, at 0 K", "program": "dft", "known_error": "In our tests of r²SCAN on three strongly magnetic metals, the net moment's fall with pressure was within 12% of the measured one in two of them, but three times too small in YFe₂, and in 29 crystals whose d ln m/d ln V was 1 or more, another meta-GGA found no magnetic order in half, and typically differed by a factor of two in the rest."}, "notes": ["The values leave out spin–orbit coupling."], "caution": "The crystal's structure or ground state is in some doubt; see the notes after the results.", "structure": {"cell": {"a": 3.446, "c": 14.575}, "sites": [["Sc", "2g", 0, 0, 0.1337], ["Sc", "2g", 0, 0, 0.397], ["Mg", "1c", 0.5, 0.5, 0], ["Mg", "2h", 0.5, 0.5, 0.263], ["Pt", "1d", 0.5, 0.5, 0.5]], "relaxed_in": "r²SCAN", "starting_structure": "a calculated one from the Alexandria database"}, "values": {"log_moment_slope_with_log_volume": 2.11, "hydrostatic_bulk_modulus_GPa": 59.7}, "ground_state": {"method": "r²SCAN", "program": "dft", "energy_above_hull_meV_per_atom": 45, "magnetic_order": "antiferromagnetic", "kind_of_order_is_decided_in_this_method": false}, "notes_on_the_results": {"notes": ["With 2% less and more volume (steps of 0.02 in ln V), and the shape and atoms relaxed, in the same magnetic order, the pressure changes by +1.26 and −1.13 GPa, which is a bulk modulus of 59.7 GPa. Each 1% of volume changes a by 0.14% and c by 0.72%.", "The integral of the spin density's size, which is 0.12 μB per atom, changes by −4.30% when squeezed and by +4.12% when stretched, so d ln m/d ln V is 2.11.", "The remaining notes are on the crystal's structure and ground state.", "The magnetic order is undecided, since the lowest states are too close to rank with confidence. DFT often gives a metal weak moments that the real one lacks, so this one's may not be real."]}, "run_times": {"this_property": ["r²SCAN relaxation in a fixed cell, 7 runs (8 atoms, 512 k-points, spin-polarised): from 23 s (1 step) to 72 s (4 steps) on 16 vCPUs, summing to 5.5 min."]}}